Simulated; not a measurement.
{"formula": "Sr3AsN", "space_group": "Pnma", "property": "surface energy and band edges", "of": {"face": "(0 1 0)", "terminations": ["Sr, with N at 0.34 Å beneath it as cut", "SrAs, with Sr at 2.19 Å beneath it as cut"]}, "method": {"name": "r²SCAN+rVV10 on a slab", "program": "our DFT code"}, "notes": ["The cut breaks 11.7 Sr–As (3.17 to 3.50 Å) and 3.9 Sr–N (2.58 Å) bonds per nm², for the two new faces together.", "The slab's two sides differ, so its energy and stress are their means, and any pair of numbers is in the order of the terminations.", "The slab is bare and stoichiometric. A learned potential (PET-OMat) chose its cut.", "The remaining notes are on the crystal's structure and ground state.", "The gap in r²SCAN+rVV10 is typically 20 to 30% too narrow, by our tests."], "caution": "Some of these results are doubtful; see the notes after them.", "values": {"mean_surface_energy_J_per_m2": null, "ionisation_energy_eV": null, "electron_affinity_eV": null}, "structure": {"cell": {"a": 7.204, "b": 10.139, "c": 7.126}, "sites": [["Sr", "4c", 0.0159, 0.25, 0.0636], ["Sr", "8d", 0.21, 0.0336, 0.7096], ["As", "4c", 0.4642, 0.25, 0.9929], ["N", "4a", 0, 0, 0]], "relaxed_in": "r²SCAN+rVV10", "starting_structure": "a calculated one from the Open Quantum Materials Database", "slab": {"atoms": 60, "thickness_A": 30.4, "surface_cell": {"a": 7.13, "b": 7.2, "gamma": 90.0}}}, "ground_state": {"method": "r²SCAN+rVV10", "program": "our DFT code", "energy_above_hull_meV_per_atom": 0, "magnetic_order": "none"}, "notes_on_the_results": {"notes": ["As cut, the slab has an electric field inside, from a polar cut or from charge that passes between its sides, and it wasn't relaxed. Another termination of this face needn't have one. Such a field tilts a slab's levels, and makes its energy depend on its thickness. So its figures are unreliable, and none is given as a value.", "The remaining notes are on the crystal's structure and ground state.", "An estimate puts this formula's other structure higher. It rests on a stored DFT result in VASP's r²SCAN+rVV10, shifted by a fit to the scale of our DFT code's r²SCAN+rVV10. Only the shift depends on a structure that a learned potential relaxed."], "on_the_method": {"known_error": "None applies, since it gives no value."}}, "run_times": {"this_property": ["The learned potential PET-OMat, first guess at the structure, which DFT may not use (20 atoms): 14 s on 4 vCPUs (AMD EPYC).", "The learned potential PET-OMat, screening and relaxations of candidate slabs, 4 runs (at most 128 atoms): from 88 s (1 face) to 8.2 min (12 faces) on 16 vCPUs (AMD EPYC), summing to 13 min.", "Our DFT code, r²SCAN+rVV10 relaxation in a fixed cell, 8 runs (cell with vacuum): from 46 s (60 atoms, 4 k-points, 6 steps) to 10 min (100 atoms, 12 k-points, 6 steps) on 16 vCPUs, summing to 22 min.", "Our DFT code, r²SCAN+rVV10 single point, 17 runs: from 6 s (20 atoms, 60 k-points) to 8.6 min (100 atoms, 24 k-points, cell with vacuum) on 16 vCPUs, summing to 30 min.", "Our DFT code, r²SCAN+rVV10 single point (20 atoms, 3×3×3 k-mesh): 15 s on 4 vCPUs (Intel Xeon).", "Our DFT code, r²SCAN+rVV10 single point with band energies, 3 runs (bands at 14 k-points, cell with vacuum): from 2.1 min (60 atoms, 12 k-points) to 10 min (100 atoms, 24 k-points) on 16 vCPUs (Intel Xeon), summing to 18 min.", "Our DFT code, r²SCAN+rVV10 single point with band energies, 2 runs (20 atoms, bands at 1 k-point): 14 s (18 k-points) and 22 s (32 k-points) on 4 vCPUs (Intel Xeon).", "Our DFT code, HSE06 single point (20 atoms, 32 k-points): 24 s on 32 vCPUs (AMD EPYC).", "Our DFT code, HSE06 single point, 3 runs (cell with vacuum): from 2.8 min (40 atoms, 6 k-points) to 8.6 min (60 atoms, 4 k-points) on 16 vCPUs (Intel Xeon), summing to 18 min.", "Together these used 27 vCPU-hours.", "These runs were for 5 cuts of its faces together."]}}